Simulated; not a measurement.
{"formula": "YTiSbO6", "space_group": "P312", "property": "spin–orbit splittings at the band edges", "method": {"name": "r²SCAN with spin–orbit coupling", "program": "dft", "known_error": "In our tests on 11 semiconductors with no atom heavier than tellurium, r²SCAN's split-off energies were typically 5% under the measured ones (in Carrier and Wei, arXiv:cond-mat/0403409), while its gaps are usually too narrow, and its spin splittings have had only one test against measurement (Sakano et al., arXiv:1205.3005)."}, "notes": ["The bands, and so the gap, were made self-consistent with spin–orbit coupling, with no atom moved.", "Coordinates of k are in the reciprocal axes of the conventional cell.", "The remaining notes are on the crystal's structure and ground state.", "In a wide-gap oxide of Ti, V, Nb, Ta, Mo or W, the gap in r²SCAN is typically 0 to 15% below the measured edge of absorption, by our tests."], "structure": {"cell": {"a": 5.17, "c": 4.86}, "sites": [["Y", "1a", 0, 0, 0], ["Ti", "1d", "1/3", "2/3", 0.5], ["Sb", "1f", "2/3", "1/3", 0.5], ["O", "6l", 0.002, 0.3625, 0.2784]], "relaxed_in": "r²SCAN", "starting_structure": "a calculated one, made by putting other elements into a structure from the Materials Project or the Crystallography Open Database and relaxing it with the learned potential PET-OMat"}, "values": {"r²SCAN_gap_without_the_coupling_eV": 3.4, "r²SCAN_gap_with_the_coupling_eV": 3.4, "valence_top_at": "near k = (0.33, 0, 0)", "conduction_bottom_at": "Γ", "valence_spin_splitting_meV": 2, "conduction_spin_splitting_meV": 0, "conduction_spin_splitting_coefficient_α_eV_Å": "under 0.05"}, "ground_state": {"method": "r²SCAN", "program": "dft", "energy_above_hull_meV_per_atom": 20, "magnetic_order": "none"}, "notes_on_the_results": {"notes": ["Without the coupling, neither edge is a threefold level that lies clear of the other bands, so no split-off energy is given.", "Spins at the valence edge: the band's two branches lie 1.9 meV apart. The edge is a valley away from the k-points at which time reversal makes them meet, so it has no linear coefficient.", "Spins at the conduction edge: the band's two branches lie within 1 meV of each other. Near Γ they have no splitting that is linear in k, or one with a coefficient under 0.05 eV Å. The fit gives about 0.006, which is too small to be resolved here."]}, "run_times": {"this_property": ["r²SCAN+SOC single point with band energies (9 atoms, 96 k-points, with a search for the band edges over many further k-points): 12 s on 16 vCPUs (AMD EPYC)."]}}